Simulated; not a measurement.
{"formula": "TiTaMo2", "space_group": "Fm-3m", "property": "plasma frequency and Fermi velocity", "method": {"name": "r²SCAN", "program": "The DFT code and BoltzTraP2 26.3.1", "known_error": "In our tests on 28 metals, its plasma frequencies missed the measured ones by 13% in the median and were mostly too high, most of all in the magnets Fe and FeSn, at 1.7 and 2.6 times the measured."}, "notes": ["BoltzTraP2 interpolated the bands from 120 irreducible k-points. The sums over the Fermi surface are at 300 K, without spin–orbit coupling. The plasma frequency is Drude's, unscreened. All electrons are taken to have one mean free path λ, which isn't calculated. Correlations that make electrons heavier are left out."], "values": {"plasma_frequency_eV": 7.83, "rms_fermi_velocity_1e5_m_per_s": 5.63, "resistivity_times_mean_free_path_1e-16_ohm_m2": 4.99}, "structure": {"cell": {"a": 6.374}, "sites": [["Ti", "4a", 0, 0, 0], ["Ta", "4b", 0.5, 0.5, 0.5], ["Mo", "8c", 0.25, 0.25, 0.25]], "relaxed_in": "r²SCAN", "starting_structure": "a calculated one from the Alexandria database"}, "ground_state": {"method": "r²SCAN", "program": "dft", "energy_above_hull_meV_per_atom": 56, "magnetic_order": "none"}, "notes_on_the_results": {"notes": ["On their own k-mesh, these sums have 1.20 states per eV and atom at the Fermi level."]}, "run_times": {"this_property": ["r²SCAN single point with band energies, 3 runs (4 atoms, 9×9×9 k-mesh): from 5 s (bands at 47 k-points) to 10 s (bands at 320 k-points) on 4 vCPUs (AMD EPYC), summing to 22 s.", "BoltzTraP2, band interpolation and Boltzmann transport, 2 runs (4 atoms, 5 bands): 14 s (120 irreducible k-points) and 15 s (47 irreducible k-points) on 4 vCPUs (AMD EPYC).", "Together these used 3.4 vCPU-minutes."]}}